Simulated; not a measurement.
{"film": "Mo5Si3", "face": "Mo₅Si₃(110)", "precursor": "MoOCl4", "co_reactants": ["SiHCl3", "H2"], "about": "A calculated cycle of thermal atomic layer deposition (ALD), in growth on one face of the film itself, so it says nothing of nucleation on another material. Its values are calculated, and use a measurement only where they say so. The precursor and the process may never have been tried, and volatility wasn't calculated. * marks an adsorbed species, (g) a gas and (s) a solid. Formulas show which atoms are joined, and no multiple bonds.", "caveat": "In rev-vdW-DF2's tests of this slab with Cl, CO and an adatom, a finer k-mesh than the energies' moved an energy of adsorption by up to 0.01 eV (0.7%), a wider cell (where the site was the same) by 0.010 eV (0.5%), and more held layers by 0.11 eV (5.8%), where the percentages are of those energies' mean size.", "series": ["Thermal ALD on Mo₅Si₃(110) with SiHCl3 and then H2, in which the metal's precursor changes", "Thermal ALD on Mo₅Si₃(110) from MoOCl4, in which the co-reactant changes", "Thermal ALD from MoOCl4 and SiHCl3 and then H2, in which the film or its face changes"], "conditions": "MoOCl4 at 10 Pa for 2 s, then SiHCl3 at 100 Pa for 10 s, then H2 at 100 Pa for 10 s, each followed by 5 s in vacuum.", "method": {"slab": "The slab was cut from the crystal at rev-vdW-DF2's lattice (a = 9.661, c = 4.905 Å), and is 6.8 Å thick, with its lowest 39% of atoms held and Si outermost. In rev-vdW-DF2 it had the lowest surface energy of 18 endings of 3 low-index faces that aren't polar, each in its smallest cell, at chemical potentials midway between those of the film's equilibria with its two neighbouring solids.", "dft": "Plane-wave PAW DFT in our DFT code. Each adsorbed fragment and each step was calculated alone on a slab about 11 to 14 Å wide. Learned potentials proposed poses and paths, and rev-vdW-DF2 gave the structures and the adsorbates' harmonic vibrations. r²SCAN+rVV10, optB88-vdW and RPBE are single points on those. optB88-vdW is close kin to rev-vdW-DF2, so their agreement shows little. RPBE has no dispersion, and can leave a molecule unbound on those structures, which acts as a false barrier to its landing, so its kinetics means little for bulky precursors.", "network": "The steps were listed by rule: the loss of each ligand, the scissions of small fragments, chosen transfers of H and of ligands, and the ways to volatile products. A step outside that list may be faster. A metal complex or silane that any of our cycles doses is taken only in the pose in which it lands, even where a step makes it on the face. Some have a form that is lower by 0.2 to about 2 eV, so such a step can be far too slow.", "rates": "Harmonic transition-state theory, on the adsorbates' own modes less a saddle's lowest, with those under 50 cm⁻¹ raised to that, and ideal gases with their full entropy. There's no tunnelling, and equivalent paths count once. Diffusion and a molecule's landing in its adsorbed state are assumed to have no barrier. An atom joins or leaves a solid, with no barrier, as a bare adatom. On a flat face a lone one usually lies well above the solid, so the last ligand may leave more easily at a real step or island. A metal atom can also do so with one of the face's O, as at a kink, and in a further run with one halogen. Either can give etching, which may or may not be real. Where DFT's layers of a compound film's own elements, or of Al or Zn, gather into islands, atoms also pass straight between those and the solids, which can speed etching as well as growth, though a step's values are a lone adatom's. Other atoms first have to leave theirs.", "simulation": "Our own mean-field rate equations, with 15 sites a nm² and nothing fitted to measurements, ran from the clean face for up to 100 cycles. Residues can go on building up for thousands, so even a growth that isn't marked as still changing may later fall, or stop. By-products never return, one with a metal, Si or B but no C or H leaves no faster than its vapour pressure in that functional allows (where it isn't also a reactant, and the calculated solids and 100 Pa of O2 can make it up; RPBE's is often many powers of ten above the others', and can give false etching), and the face keeps its structure. In a cycle, residues stay on top and block the face, and a solid that their chemical potentials favour is only noted. The precursor was also run by itself, on the steps that all its cycles on this face share, and once more with its metal's carbides, nitrides, oxides and phosphides free to grow and one atomic layer of the film within reach. Any carbon of its own can also become graphite, with no barrier, in a third such run, and in no other. In those three its own O, and its N except on a nitride, are crowded as its other fragments are. No other solid has a surface of its own, so the model can miss the growth of an oxide that ends a real window. The cycles ended sooner only where they repeated exactly, or were very slow to integrate. Any others are marked as still changing if their deposit varied by over 5% plus 0.005 atoms a nm² in the last 30, unless they swing. A swing's mean can depend on the time steps. The metal and each calculated compound of the film's two elements can grow, with no barrier to nucleation or to mixing, though a bare metal atom reaches a compound only through its pure solid, and one atomic layer of the earlier film can react in each cycle, or in the whole of a reactant's run by itself. Many windows rest on that depth. Si or B that nothing takes up stays adsorbed, so its dose limits itself by assumption. Bare foreign adatoms that are under 1e-20 a site name no solid, unless the face also holds islands of them, or bare carbon chains.", "crowding": "A fragment's binding weakens as in DFT's layers of it, or of one with the same two or more atoms other than H, and steeply beyond the densest, which a small cell can make too sharp for a large ligand. Any other, and NH3, is raised by the layer's spreading pressure times its van der Waals footprint, and if it's volatile by at most its binding. Any attraction in DFT's layers is left out, unless single atoms gather into islands. A gas with a calculated vapour pressure counts as volatile above 1e-4 Pa, a sharp switch that can itself start or stop the growth. Only this cycle's own layers lend their curves, so another cycle on this face may crowd the same fragment differently. A molecule that may lie on top of the layer takes almost no room, so one that evaporates slowly can pile up past a layer. A metal complex's saddle is raised as its reactants are, and any other by the mean of its two sides. There are no hydrogen bonds between unlike species, so NH3 and H2O are hindered too much. In 5678 of our rev-vdW-DF2 calculations of a fragment or a saddle in a layer of another, made after this rule was chosen, the mean rise was 0.52 eV, and 0.80 eV by this rule, whose mean error was 0.50 eV (77% of the rises' mean size). 40% of those layers were of O, CO, Cl or F, and 75% on pure metals. A full layer can jam, since a step's products need their whole size in it, which can give a false lack of growth. Growth can be very sensitive to those sizes: making one residue 7% smaller cut one cycle's a hundredfold, and giving fragments that differ only in H their own sizes, in place of one, moved some onsets by over 200 K, in several functionals alike. The model also assumes that H crowds only H, that bare metal atoms crowd only each other, that a co-reactant's own O, N, halogen, Si, B, Al or Zn species crowd only each other (but for O beside a halide or oxide precursor), and that all the rest crowd each other. In DFT's layers those groups do crowd each other. The assumption stands in for a real layer's defects and for reactions on top of it, so the groups' amounts can add up to more than a real face holds. One further run has a single group."}, "checks_against_measurements": ["This model missed our pass mark against published processes (70% of each outcome right, and temperatures within 50 K, better than guessing their median and 75% in order). So did an earlier version, whose cases guided its changes. It ran at its own doses, on flat faces, and is fitted to no case, but wasn't built blind to any. Growth counted, self-limited or not, at any temperature that the paper tried, unless one foreign solid stayed favoured. The figures are rev-vdW-DF2's. Its new cases are too few for a pass. Of 6 processes that grew the metal, it grew it in 3, but all of those are just old cases with one more dose. In 6 that grew an oxide or a nitride, it grew no metal, but nothing else either. For 7 precursors, its temperatures of decomposition were a mean 219 K from the published ones (42% of the absolute temperature; +162 K with its sign), or 120 K (23%; +40 K) if their carbon can become graphite, against 85 K for guessing their median. Many of the published ones are only upper bounds, and one is disputed. On the old cases, which are no test of the changes, it grew the metal in 19 of the 24 that did (RPBE in 4, and rev-vdW-DF2 in 2 if every adsorbate crowds every other), and wrongly in 3 of the 11 that didn't. It was off by 78 K (16%; +58 K) in 18 lowest reported temperatures of growth, against 47 K for guessing, and by 267 K (50%; +255 K) in 8 of decomposition, or 126 K (24%; +37 K) with graphite, against 86 K. Temperatures outside 50 to 650 °C count as those ends, and without graphite 9 of the 15 precursors didn't decompose below 650 °C. Most of the processes that grew the metal burn the ligands of Ru, Rh or Ir, and none confirms the model's growth from a chloride, or of a silicide or an aluminide.", "The model also missed our pass mark on published processes for Co, Cu, Ni, Pt, W and four nitrides, with no silicide or aluminide among them. They were listed beforehand, but the model was then changed after runs on closely related cycles, and a few weren't calculated. In rev-vdW-DF2 it grew the metal in 13 of 15 that did (7 if every adsorbate crowds every other, and 4 in RPBE), though two of those were only a Cu precursor's own decomposition. The count stayed at 13 until more of nitrogen's steps were added, which made it 14, but that came after these results had been seen, so the gain is no test. It grew the metal in just 2 of 12 more that had been set aside as poorer tests. It grew a conducting nitride in 2 of 10 that did, and only from 450 °C. Of 28 that gave an oxide, another nitride or nothing, it wrongly grew the conductor in 11 (4 with that crowding), and nothing in 14. With O₂ or O₃ as the only co-reactant, all 12 processes of Co, Cu, Ni and W really gave oxides, but it gave the metal in 7. It was off by a mean 122 K (23% of the absolute temperature; +89 K with its sign) in 11 lowest reported temperatures of growth, most of all on the nitrides, against 79 K for guessing their median. In 11 temperatures of decomposition, many only bounds and none on Cu or Ni, it was off by 264 K (51%; +264 K), or 135 K (26%; +84 K) with graphite, against 66 K. Those figures count as 650 °C the 2 that didn't grow below that, and the 7 that didn't decompose (1 with graphite).", "Against the tabulated enthalpies of 26 whole reactions of 12 precursors (halides, carbonyls and RuO₄), for each molecule of precursor, the mean absolute error was 1.57 eV (47% of the mean size) in rev-vdW-DF2, 1.59 (47%) in r²SCAN+rVV10, 1.94 (57%) in optB88-vdW and 1.76 (52%) in RPBE. Every one was too far uphill in every method, so the methods' spread doesn't show this error. VASP repeated three of them in all but RPBE, and was a further 0.05 to 0.36 eV uphill (2% to 13% of the error). In rev-vdW-DF2, 93 differences between them of over 0.3 eV (5.1 on average) were 15% off, and 95% had the right sign. So rev-vdW-DF2 missed our pass mark (0.5 eV and 15%). For 3 that burn two precursors' ligands, the mean absolute error was 5.53 eV (8.9% of the mean size) in rev-vdW-DF2, 4.46 (7.1%) in r²SCAN+rVV10, 5.67 (9.1%) in optB88-vdW and 4.88 (7.8%) in RPBE. So rev-vdW-DF2 missed our pass mark (the same).", "Against 15 barriers of small molecules on Ru, Rh, Ir and NiAl, derived from measurements (three are those of functionals that match molecular beams, one of them RPBE), the mean absolute error was 0.41 eV (46% of the mean size) in rev-vdW-DF2, 0.50 (55%) in r²SCAN+rVV10, 0.35 (39%) in optB88-vdW and 0.16 (18%) in RPBE. On average rev-vdW-DF2 put the 7 from the gas 0.56 eV (77%) too low, the 5 splittings on the surface 0.29 eV (31%) too low and the 3 recombinations 0.28 eV (22%) too high. In rev-vdW-DF2, 29 differences between them of over 0.2 eV (0.87 on average) were 58% off, and 86% had the right sign. So rev-vdW-DF2 missed our pass mark (0.2 eV and 25%, with differences under 50% off and 85% right in sign). RPBE met it. Trends between faces are barely tested. No measured case had a halogen, a precursor or a large ligand, or was on Mo or a silicide.", "Against 9 binding energies of H, O and small molecules on Ru, Rh and Ir, derived from measurements, the mean absolute error was 0.33 eV (29% of the mean size) in rev-vdW-DF2, 0.49 (43%) in r²SCAN+rVV10, 0.33 (29%) in optB88-vdW and 0.29 (25%) in RPBE. In rev-vdW-DF2, all of them were too strong. RPBE's error is mostly that of NH₃ and two alkanes, which it binds too weakly or not at all. In rev-vdW-DF2, 7 differences between them of over 0.2 eV (0.61 on average) were 25% off, and 100% had the right sign. So rev-vdW-DF2 missed our pass mark (0.2 eV and 25%, with differences under 50% off and 85% right in sign). Trends between faces are barely tested. No measured case had a halogen, a precursor or a large ligand, or was on Mo or a compound."], "this_network": {"fragments": 47, "steps": {"with a saddle": 68, "with no saddle on their lowest proposed path": 1, "with an estimated top": 5, "dropped, since a fragment of theirs falls apart by itself": 1}, "layers": 9}, "how_steps_are_given": "All are for the bare face, and count from reactants that lie apart, so crowding changes them. A rate is the constant times each reactant's coverage, and a landing's is for one site at its dose's pressure. The bonds and the prefactor are rev-vdW-DF2's, and the prefactor goes with the electronic barrier at 300 °C. The lists of fastest steps rank only scissions, chosen transfers and desorption, and not additions or most other reverse steps, which may be faster.", "cycle": {"simulation": "rev-vdW-DF2's at 400 °C", "outcome": "etching; a dose converts or removes nearly all of the main solid within reach, so the amounts may depend on that assumed depth", "route": "A closed route for one unit of film, which doesn't run at any useful rate. It's pieced together from the commonest steps in any of that simulation's cycles, with a preference for taking up a co-reactant and for ordinary by-products.", "net": {"reaction": "5 MoOCl4(g) + 16 SiHCl3(g) + 5 H2(g) → Mo5Si3(s) + 13 SiCl4(g) + 16 HCl(g) + 5 H2O(g)", "electronic energy, and free energy at 200, 300 and 400 °C with each gas at 1 bar, in eV": {"rev-vdW-DF2": [-2.0, -5.56, -6.42, -7.26], "r²SCAN+rVV10": [-3.01, -6.57, -7.43, -8.27], "optB88-vdW": [0.36, -3.19, -4.06, -4.9], "RPBE": [-1.18, -4.73, -5.59, -6.44]}, "agreement": "The functionals agree on the sign at 300 °C, where they differ by up to 3.37 eV, or 57% of its mean size.", "by_other_methods": {"about": "Enthalpy at 298 K, partly from measurement. The gases and the solid's free atoms are in each method, in Gaussians, with rev-vdW-DF2's vibrations. The atoms condense by their elements' measured enthalpies of sublimation (CRC Handbook, 2000), and a compound forms from its elements in rev-vdW-DF2. It has no spin–orbit coupling, whose lowering of a heavy atom would put deposition further downhill. No rate or simulation uses it. Against the tabulated enthalpies of 12 reductions of gaseous halides and oxides by H₂, the mean absolute error was 0.46 eV (20% of the mean size) in ωB97M-V, 0.55 (23%) in ωB97M(2) and 0.35 (15%) in CCSD(T). So ωB97M-V missed our pass mark (0.5 eV and 15%). On the 26 reactions by which the slabs' methods were checked, the mean absolute error was 0.72 eV (21% of the mean size) in ωB97M-V, 0.85 (25%) in ωB97M(2) and 0.32 (9.4%) in CCSD(T). On the 3 that burn ligands, the mean absolute error was 1.68 eV (2.7% of the mean size) in ωB97M-V, 1.68 (2.7%) in ωB97M(2) and 0.32 (2.1%) in CCSD(T) (on the 1 that gave a value). No scored case had Rh or Ir.", "enthalpy_at_25_°C_eV": {"CCSD(T)": -10.89, "ωB97M-V": -12.53, "ωB97M(2)": -8.22}}}, "doses": [{"dose": "MoOCl4", "sum": "5/3 Mo5Si3(s) + 5 MoOCl4(g) → 40/3 Mo(s) + 5 SiCl4(g) + 5 O*", "steps": [{"step": "MoOCl4(g) → MoOCl4*", "times": "5", "rev-vdW-DF2": [-3.47, 0.0, 3.7, 3.7, 3.6], "r²SCAN+rVV10": [-3.83, 0.0, 3.7, 3.7, 3.6], "optB88-vdW": [-3.39, 0.0, 3.7, 3.7, 3.6], "RPBE": [-1.52, 0.0, 3.7, 3.7, 3.6]}, {"step": "MoOCl4* → MoOCl3* + Cl*, with no saddle by assumption", "times": "5", "note": "Many starts of MoOCl4* fell apart as they relaxed on the learned potential PET-MAD, so the simulation lets it split and rejoin with no saddle, beside any path that has one. DFT didn't test that.", "reaction_energy_eV": {"rev-vdW-DF2": -1.19, "r²SCAN+rVV10": -1.21, "optB88-vdW": -1.22, "RPBE": -1.22}}, {"step": "MoOCl3* → MoOCl2* + Cl*", "times": "5", "rev-vdW-DF2": [-0.74, 0.18, 10.7, 11.0, 11.2], "r²SCAN+rVV10": [-0.8, 0.19, 10.6, 11.0, 11.2], "optB88-vdW": [-0.72, 0.17, 10.8, 11.1, 11.3], "RPBE": [-0.57, 0.16, 10.9, 11.2, 11.4], "bonds_at_the_saddle": "Mo–Cl 3.33 Å", "log10_prefactor": 12.6}, {"step": "MoOCl2* → MoOCl* + Cl*", "times": "5", "rev-vdW-DF2": [-0.13, 0.85, 4.9, 6.4, 7.5], "r²SCAN+rVV10": [-0.09, 0.92, 4.1, 5.8, 7.0], "optB88-vdW": [-0.17, 0.78, 5.6, 7.1, 8.1], "RPBE": [-0.17, 0.48, 8.8, 9.7, 10.3], "bonds_at_the_saddle": "Mo–Cl 3.90 Å", "log10_prefactor": 13.9}, {"step": "MoOCl* → MoO* + Cl*", "times": "5", "note": "Its lowest proposed path only rose, with no saddle, so the barrier is a lower bound for that path.", "rev-vdW-DF2": [0.12, 0.19, 10.5, 10.9, 11.1], "r²SCAN+rVV10": [0.19, 0.21, 10.4, 10.7, 11.0], "optB88-vdW": [0.1, 0.17, 10.7, 11.0, 11.3], "RPBE": [-0.26, 0.14, 11.1, 11.3, 11.5], "log10_prefactor": 12.6}, {"step": "MoO* → Mo(s) + O*, as at a kink, with no saddle by assumption", "times": "5", "reaction_energy_eV": {"rev-vdW-DF2": -1.42, "r²SCAN+rVV10": -1.5, "optB88-vdW": -1.4, "RPBE": -0.92}}, {"step": "1/3 Mo5Si3(s) → 5/3 Mo(s) + Si*", "times": "5", "reaction_energy_eV": {"rev-vdW-DF2": 1.21, "r²SCAN+rVV10": 1.34, "optB88-vdW": 1.14, "RPBE": 1.21}}, {"step": "Cl* + Si* → SiCl*", "times": "5", "rev-vdW-DF2": [0.14, 1.08, 1.7, 3.7, 5.1], "r²SCAN+rVV10": [0.13, 1.22, 0.1, 2.4, 4.0], "optB88-vdW": [0.09, 1.03, 2.2, 4.1, 5.4], "RPBE": [-0.01, 0.91, 3.4, 5.1, 6.3], "bonds_at_the_saddle": "Si–Cl 2.17 Å", "log10_prefactor": 13.1}, {"step": "SiCl* + Cl* → SiCl2*", "times": "5", "rev-vdW-DF2": [0.33, 1.11, 1.0, 3.1, 4.5], "r²SCAN+rVV10": [0.36, 1.24, -0.3, 1.9, 3.6], "optB88-vdW": [0.3, 1.1, 1.1, 3.2, 4.6], "RPBE": [0.22, 1.1, 1.1, 3.1, 4.6], "bonds_at_the_saddle": "Si–Cl 3.04 Å", "log10_prefactor": 12.8}, {"step": "SiCl2* + Cl* → SiCl3*", "times": "5", "rev-vdW-DF2": [0.82, 1.13, 0.7, 2.8, 4.2], "r²SCAN+rVV10": [0.86, 1.19, 0.0, 2.3, 3.8], "optB88-vdW": [0.83, 1.15, 0.5, 2.6, 4.1], "RPBE": [0.8, 0.99, 2.1, 4.0, 5.2], "bonds_at_the_saddle": "Si–Cl 2.43 Å", "log10_prefactor": 12.7}, {"step": "SiCl3* + Cl* → SiCl4*", "times": "5", "rev-vdW-DF2": [1.62, 2.14, -9.8, -5.8, -3.0], "r²SCAN+rVV10": [1.55, 2.21, -10.5, -6.4, -3.5], "optB88-vdW": [1.54, 2.12, -9.6, -5.6, -2.9], "RPBE": [0.87, 1.73, -5.4, -2.2, 0.1], "bonds_at_the_saddle": "Si–Cl 2.23 Å", "log10_prefactor": 13.0}, {"step": "SiCl4* → SiCl4(g)", "times": "5", "rev-vdW-DF2": [0.4, 0.4, 12.0, 12.6, 12.9], "r²SCAN+rVV10": [0.43, 0.43, 11.8, 12.3, 12.7], "optB88-vdW": [0.51, 0.51, 10.8, 11.6, 12.1], "RPBE": [-0.22, 0.0, 13.0, 13.1, 13.1], "log10_prefactor": 16.1}]}, {"dose": "SiHCl3", "sum": "40/3 Mo(s) + 16 SiHCl3(g) → 8/3 Mo5Si3(s) + 8 SiCl4(g) + 16 HCl(g)", "steps": [{"step": "SiHCl3(g) → SiHCl3*", "times": "16", "rev-vdW-DF2": [-0.38, 0.0, 4.8, 4.8, 4.8], "r²SCAN+rVV10": [-0.41, 0.0, 4.8, 4.8, 4.8], "optB88-vdW": [-0.47, 0.0, 4.8, 4.8, 4.8], "RPBE": [0.36, 0.36, -2.3, -1.4, -0.7]}, {"step": "SiHCl3* → SiCl3* + H*", "times": "16", "rev-vdW-DF2": [-1.29, 0.08, 11.5, 11.7, 11.7], "r²SCAN+rVV10": [-1.29, 0.06, 11.7, 11.8, 11.8], "optB88-vdW": [-1.19, 0.11, 11.2, 11.4, 11.5], "RPBE": [-0.89, 0.22, 10.0, 10.4, 10.6], "bonds_at_the_saddle": "Si–H 1.55 Å", "log10_prefactor": 12.3}, {"step": "SiCl3* → SiCl2* + Cl*", "times": "8", "rev-vdW-DF2": [-0.82, 0.31, 9.6, 10.2, 10.6], "r²SCAN+rVV10": [-0.86, 0.33, 9.4, 10.0, 10.5], "optB88-vdW": [-0.83, 0.32, 9.5, 10.1, 10.5], "RPBE": [-0.8, 0.19, 10.9, 11.2, 11.5], "bonds_at_the_saddle": "Si–Cl 2.43 Å", "log10_prefactor": 12.9}, {"step": "SiCl2* → SiCl* + Cl*", "times": "8", "rev-vdW-DF2": [-0.33, 0.77, 4.4, 5.8, 6.8], "r²SCAN+rVV10": [-0.36, 0.87, 3.3, 4.9, 6.1], "optB88-vdW": [-0.3, 0.8, 4.1, 5.6, 6.6], "RPBE": [-0.22, 0.88, 3.2, 4.8, 6.0], "bonds_at_the_saddle": "Si–Cl 3.04 Å", "log10_prefactor": 12.6}, {"step": "SiCl* → Cl* + Si*", "times": "8", "rev-vdW-DF2": [-0.14, 0.93, 2.8, 4.6, 5.8], "r²SCAN+rVV10": [-0.13, 1.09, 1.2, 3.2, 4.6], "optB88-vdW": [-0.09, 0.94, 2.7, 4.5, 5.7], "RPBE": [0.01, 0.93, 2.9, 4.6, 5.8], "bonds_at_the_saddle": "Si–Cl 2.17 Å", "log10_prefactor": 12.8}, {"step": "SiCl3* + Cl* → SiCl4*", "times": "8", "values": "as above"}, {"step": "SiCl4* → SiCl4(g)", "times": "8", "values": "as above"}, {"step": "5/3 Mo(s) + Si* → 1/3 Mo5Si3(s)", "times": "8", "reaction_energy_eV": {"rev-vdW-DF2": -1.21, "r²SCAN+rVV10": -1.34, "optB88-vdW": -1.14, "RPBE": -1.21}}, {"step": "Cl* + H* → HCl*", "times": "16", "rev-vdW-DF2": [1.91, 1.99, -6.9, -3.3, -0.7], "r²SCAN+rVV10": [2.05, 2.12, -8.4, -4.5, -1.8], "optB88-vdW": [1.91, 2.0, -7.1, -3.5, -0.9], "RPBE": [1.59, 1.82, -5.1, -1.8, 0.5], "bonds_at_the_saddle": "Cl–H 1.41 Å", "log10_prefactor": 14.2}, {"step": "HCl* → HCl(g)", "times": "16", "rev-vdW-DF2": [0.24, 0.24, 11.7, 12.0, 12.2], "r²SCAN+rVV10": [0.24, 0.24, 11.7, 12.0, 12.2], "optB88-vdW": [0.28, 0.28, 11.3, 11.7, 11.9], "RPBE": [-0.02, 0.0, 13.0, 13.1, 13.1], "log10_prefactor": 14.1}]}, {"dose": "H2", "sum": "5 H2(g) + 5 O* → 5 H2O(g)", "steps": [{"step": "H2(g) → H2*", "times": "5", "rev-vdW-DF2": [-0.06, 0.0, 5.8, 5.7, 5.7], "r²SCAN+rVV10": [-0.05, 0.0, 5.8, 5.7, 5.7], "optB88-vdW": [-0.07, 0.0, 5.8, 5.7, 5.7], "RPBE": [0.01, 0.01, 5.8, 5.7, 5.7]}, {"step": "H2* → 2 H*", "times": "5", "note": "Its top is the highest of several saddles.", "rev-vdW-DF2": [-1.01, 0.17, 9.3, 9.6, 9.8], "r²SCAN+rVV10": [-1.17, 0.12, 9.8, 10.1, 10.2], "optB88-vdW": [-0.96, 0.18, 9.2, 9.5, 9.8], "RPBE": [-0.86, 0.25, 8.5, 8.9, 9.2], "bonds_at_the_saddle": "H–H 0.76 Å", "log10_prefactor": 11.1}, {"step": "H* + O* → OH*", "times": "10", "rev-vdW-DF2": [0.72, 1.67, -4.2, -1.1, 1.0], "r²SCAN+rVV10": [0.75, 1.8, -5.5, -2.3, 0.1], "optB88-vdW": [0.72, 1.7, -4.5, -1.4, 0.8], "RPBE": [0.58, 1.67, -4.1, -1.1, 1.0], "bonds_at_the_saddle": "O–H 1.36 Å", "log10_prefactor": 13.6}, {"step": "2 OH* → H2O* + O*", "times": "5", "rev-vdW-DF2": [0.36, 0.79, 5.6, 6.8, 7.7], "r²SCAN+rVV10": [0.39, 0.87, 4.7, 6.1, 7.1], "optB88-vdW": [0.4, 0.86, 4.8, 6.2, 7.2], "RPBE": [0.38, 0.88, 4.6, 6.1, 7.0], "bonds_at_the_saddle": "O–H 1.22 Å, H–O 1.26 Å", "log10_prefactor": 13.8}, {"step": "H2O* → H2O(g)", "times": "5", "rev-vdW-DF2": [0.46, 0.46, 11.1, 11.7, 12.2], "r²SCAN+rVV10": [0.55, 0.55, 10.1, 10.9, 11.5], "optB88-vdW": [0.47, 0.47, 11.0, 11.7, 12.1], "RPBE": [0.05, 0.05, 13.0, 13.1, 13.1], "log10_prefactor": 15.8}]}]}, "competing_reactions": {"fastest_steps_of_each_reactant_and_ligand": {"MoOCl4*": [{"step": "MoOCl4* → MoOCl3* + Cl*", "rev-vdW-DF2": [-1.19, 0.1, 11.9, 12.1, 12.2], "r²SCAN+rVV10": [-1.21, 0.12, 11.7, 11.9, 12.1], "optB88-vdW": [-1.22, 0.08, 12.1, 12.3, 12.4], "RPBE": [-1.22, 0.06, 12.4, 12.5, 12.5], "bonds_at_the_saddle": "Mo–Cl 3.06 Å", "log10_prefactor": 13.0}, {"step": "MoOCl4* → MoCl4* + O*", "note": "In DFT further bonds parted beyond its top.", "rev-vdW-DF2": [-1.01, 0.32, 9.7, 10.2, 10.6], "r²SCAN+rVV10": [-1.07, 0.31, 9.7, 10.3, 10.7], "optB88-vdW": [-1.02, 0.31, 9.7, 10.2, 10.7], "RPBE": [-1.01, 0.31, 9.8, 10.3, 10.7], "bonds_at_the_saddle": "Mo–O 2.34 Å", "log10_prefactor": 13.0}, {"step": "MoOCl4* + Si* → MoOCl3* + SiCl*", "rev-vdW-DF2": [-1.05, 1.01, 2.8, 4.7, 6.0], "r²SCAN+rVV10": [-1.08, 1.09, 1.9, 4.0, 5.4], "optB88-vdW": [-1.13, 0.88, 4.3, 5.9, 7.0], "RPBE": [-1.23, 0.75, 5.6, 7.0, 8.0], "bonds_at_the_saddle": "Mo–Cl 3.04 Å, Cl–Si 2.20 Å", "log10_prefactor": 13.6}, {"step": "MoOCl4* → MoOCl4(g)", "rev-vdW-DF2": [3.47, 3.47, -17.6, -11.3, -6.9], "r²SCAN+rVV10": [3.83, 3.83, -21.4, -14.5, -9.7], "optB88-vdW": [3.39, 3.39, -16.7, -10.6, -6.3], "RPBE": [1.52, 1.52, 3.2, 5.8, 7.7], "log10_prefactor": 19.2}], "SiHCl3*": [{"step": "SiHCl3* → SiHCl3(g)", "rev-vdW-DF2": [0.38, 0.38, 12.2, 12.8, 13.1], "r²SCAN+rVV10": [0.41, 0.41, 12.0, 12.6, 12.9], "optB88-vdW": [0.47, 0.47, 11.3, 12.0, 12.5], "RPBE": [-0.36, 0.0, 13.0, 13.1, 13.1], "log10_prefactor": 16.1}, {"step": "SiHCl3* → SiCl3* + H*", "values": "as above"}, {"step": "SiHCl3* → SiHCl2* + Cl*", "rev-vdW-DF2": [-2.0, 0.32, 8.6, 9.2, 9.6], "r²SCAN+rVV10": [-2.05, 0.39, 7.9, 8.6, 9.1], "optB88-vdW": [-1.91, 0.4, 7.8, 8.5, 9.0], "RPBE": [-1.6, 0.69, 4.7, 5.9, 6.8], "bonds_at_the_saddle": "Si–Cl 2.28 Å", "log10_prefactor": 12.0}], "H2*": [{"step": "H2* → H2(g)", "rev-vdW-DF2": [0.06, 0.06, 11.4, 11.4, 11.3], "r²SCAN+rVV10": [0.05, 0.05, 11.5, 11.4, 11.4], "optB88-vdW": [0.07, 0.07, 11.3, 11.2, 11.2], "RPBE": [-0.01, 0.0, 12.2, 12.0, 11.8], "log10_prefactor": 11.9}, {"step": "H2* → 2 H*", "values": "as above"}, {"step": "H2* + O* → OH* + H*", "note": "Its top is the highest of several saddles.", "rev-vdW-DF2": [-0.3, 0.9, 0.1, 1.7, 2.8], "r²SCAN+rVV10": [-0.42, 0.84, 0.8, 2.2, 3.2], "optB88-vdW": [-0.24, 0.99, -0.8, 0.9, 2.1], "RPBE": [-0.28, 1.06, -1.6, 0.3, 1.6], "bonds_at_the_saddle": "H–H 1.13 Å, H–O 1.17 Å", "log10_prefactor": 9.6}]}, "the_precursor_alone": {"gases_given_off_less_taken_up_per_nm2": {"MoOCl4(g)": -930, "MoOCl3(g)": 920, "Cl2(g)": 450, "MoCl4(g)": 9.5, "SiCl4(g)": 5.6, "MoO2Cl2(g)": 0.023, "Cl(g)": 0.012}, "left_on_each_nm2": {"O*": 10, "Cl*": 1.0, "MoCl3*": 0.77}, "doubt": "On a real face they may stay, or react in another way.", "one_of_its_routes": "MoOCl4(g) → MoOCl3(g) + 1/2 Cl2(g)", "steps": [{"step": "MoOCl4(g) → MoOCl4*", "values": "as above"}, {"step": "MoOCl4* → MoOCl3* + Cl*, with no saddle by assumption", "values": "as above"}, {"step": "MoOCl3* → MoOCl3(g)", "rev-vdW-DF2": [3.43, 3.43, -16.0, -9.8, -5.5], "r²SCAN+rVV10": [3.58, 3.58, -17.6, -11.2, -6.6], "optB88-vdW": [3.34, 3.34, -15.0, -9.0, -4.8], "RPBE": [1.63, 1.63, 3.2, 6.0, 8.0], "log10_prefactor": 20.3}, {"step": "2 Cl* → Cl2(g)", "times": "1/2", "note": "No minimum was found for Cl2*, whose pieces stand for it.", "rev-vdW-DF2": [4.95, 4.95, -36.1, -27.0, -20.7], "r²SCAN+rVV10": [5.28, 5.28, -39.6, -30.0, -23.2], "optB88-vdW": [5.01, 5.01, -36.7, -27.6, -21.2], "RPBE": [4.1, 4.1, -27.1, -19.6, -14.4], "log10_prefactor": 16.5}]}, "by_thermodynamics": {"about": "Each reactant's most favourable overall reaction by itself or with the film, whatever its rate, among the calculated solids and this network's gases, by rev-vdW-DF2's free energy at 300 °C.", "MoOCl4": {"reaction": "11/8 Mo5Si3(s) + MoOCl4(g) → 21/8 Mo3Si(s) + 1/2 SiO2(s) + SiCl4(g)", "electronic energy, and free energy at 200, 300 and 400 °C with each gas at 1 bar, in eV": {"rev-vdW-DF2": [-3.15, -2.91, -2.87, -2.82], "r²SCAN+rVV10": [-3.61, -3.37, -3.33, -3.28], "optB88-vdW": [-3.27, -3.03, -2.99, -2.94], "RPBE": [-2.65, -2.41, -2.37, -2.33]}, "agreement": "The functionals agree on the sign at 300 °C, where they differ by up to 0.96 eV, or 33% of its mean size."}, "SiHCl3": {"reaction": "0.03571 Mo5Si3(s) + SiHCl3(g) → 0.1786 MoSi2(s) + 3/4 SiCl4(g) + 1/2 H2(g)", "electronic energy, and free energy at 200, 300 and 400 °C with each gas at 1 bar, in eV": {"rev-vdW-DF2": [-0.14, -0.2, -0.21, -0.22], "r²SCAN+rVV10": [-0.15, -0.21, -0.22, -0.23], "optB88-vdW": [-0.09, -0.15, -0.16, -0.17], "RPBE": [-0.06, -0.12, -0.13, -0.14]}, "agreement": "The functionals agree on the sign at 300 °C, where they differ by up to 0.09 eV, or 50% of its mean size."}, "H2": "none"}, "decomposition_in_the_gas": {"method": "Single points in Gaussian bases in our DFT code, on PBE0-D3(BJ) structures, for the single steps that a search with the learned potential OrbMol-v2 found likeliest. Saddles have transition-state theory's rates, and bonds that break without one a ceiling, from rejoining at every collision. The rates are for 10 Pa of the vapour in 100 Pa of N2, and are forward ones alone, so less is lost where the products rejoin. Surfaces, chains and routes of several steps aren't counted, and can be far faster. Against 5 measured rates of silanes' and aluminium alkyls' eliminations at high pressure, the rates were off by a mean factor of 18.1 in ωB97M-V, 19.8 in PBE0-D3(BJ) and 86.0 in r²SCAN-D4. As free-energy barriers, in ωB97M-V, 8 differences between them of over 0.2 eV (0.68 on average) were 29% off, and 100% had the right sign. So ωB97M-V missed our pass mark (tenfold, with differences under 50% off and 85% right in sign). No transition metal's rate was checked, nor the slowing at low pressure. These rates aren't in the simulation.", "MoOCl4": {"fastest_at_400_°C": "MoOCl4 → MoOCl3 + Cl", "log10 of a ceiling on the calculated channels' forward rate per second at 200, 300 and 400 °C": {"ωB97M-V": [-3.8, -0.9, 1.0], "PBE0-D3(BJ)": [-5.6, -2.3, -0.1], "r²SCAN-D4": [-8.2, -4.3, -1.8], "ωB97M(2)": [-5.7, -2.4, -0.2], "CCSD(T)": [-4.7, -1.6, 0.4]}}, "SiHCl3": {"fastest_at_400_°C": "SiHCl3 → SiCl2 + HCl", "log10 of the calculated channels' forward rate per second at 200, 300 and 400 °C": {"ωB97M-V": [-18.0, -12.5, -8.6], "PBE0-D3(BJ)": [-16.2, -11.0, -7.4], "r²SCAN-D4": [-15.6, -10.5, -7.0], "ωB97M(2)": [-18.8, -13.1, -9.2], "CCSD(T)": [-18.4, -12.8, -8.9]}}, "H2": {"fastest_at_400_°C": "H2 → 2 H", "log10 of a ceiling on the calculated channels' forward rate per second at 200, 300 and 400 °C": {"ωB97M-V": [-39.8, -31.6, -25.8], "PBE0-D3(BJ)": [-38.0, -30.1, -24.5], "r²SCAN-D4": [-39.4, -31.3, -25.6], "ωB97M(2)": [-39.8, -31.6, -25.8], "CCSD(T)": [-40.2, -31.9, -26.1]}}}}, "simulated_growth": {"about": "Simulated every 25 °C. Growth is the metal's atoms a nm² in the last cycle, and counts from 0.15. It's unlimited, as in chemical vapour deposition, if it's over 30 or if a dose of the precursor by itself still deposits over a quarter as much after 200 to 1,900 s of it, on the shared steps, which lack any traps or routes that this cycle's add. That deposit may then still be changing, by tenfold or more. What one reactant deposits otherwise is named at about that share, and etching is a net loss of the metal. Such rates assume an endless supply of gas. Self-limited growth needn't be saturated, since the cycle may clear the residues that stop a reactant by itself. A window is where growth is self-limited, the metal's share of the deposit is within 9 at.% of the film's, the precursor doesn't go on depositing with its residues, and no foreign solid is named. One is named only if it's favoured at the end of every dose (in unlimited growth, of the precursor's), among the elements and the incomplete set of compounds, nearly all binary, that were calculated. The face also has to hold over one atom a nm² of each of its foreign elements, even if only in whole ligands, so a solid may be favoured within a window too. Of several, the one that gains most for each of its atoms is named, though another may be more stable. Where the cycles swing, and no solid passes that test in all of them, one that passes it in over half of them is named. All four functionals put every checked deposition from a halide, a carbonyl or RuO4 too far uphill, by about half of its enthalpy's mean size, so a lack of growth, or etching, may be false even where they agree.", "doubt": "Near or below the simulated amounts of O*, DFT's layers rebuild the face or react, so their saturation is unsure, and a real face may go on reacting.", "rev-vdW-DF2": {"°C": [100, 150, 200, 250, 300, 350], "Mo in a cycle": [0, 0, 0, 0, 0, 0], "Si in a cycle": [0, 0, 0, 0, 0, 0], "Mo from the precursor alone": [0, 0, 0, 0, 0, 0, 0], "where_the_film_loses_almost_only_Si,_which_can't_last": "125 °C", "at_375_°C_where_the_cycles_give_no_growth": {"left_on_each_nm2": {"O*": 20}, "most_limiting_step": "The face is still slowly filling with O, of which the doses remove less than they bring."}}, "r²SCAN+rVV10": {"°C": [100, 150, 200, 250, 300, 350], "Mo in a cycle": [0, 0, 0, 0, 0, 0, 0], "Si in a cycle": [0, 0, 0, 0, 0, 0, 0], "Mo from the precursor alone": [0, 0, 0, 0, 0, 0, 0], "at_400_°C_where_the_cycles_give_no_growth": {"left_on_each_nm2": {"O*": 21}}}, "optB88-vdW": {"°C": [100, 150, 200, 250, 300, 350], "Mo in a cycle": [0, 0, 0, 0, 0, 0], "Si in a cycle": [-0.011, 0, -0.0063, 0, 0, 0], "Mo from the precursor alone": [0, 0, 0, 0, 0, 0, 0], "still_changing_in_the_last_cycle": "200 °C", "where_the_film_loses_almost_only_Si,_which_can't_last": "100 °C", "at_375_°C_where_the_cycles_give_no_growth": {"left_on_each_nm2": {"O*": 20}}}, "RPBE": {"°C": [100, 150, 200, 250, 300, 350], "Mo in a cycle": [0, 0, 0, -1.1], "Si in a cycle": [-0.016, 0, 0, -0.67], "Mo from the precursor alone": [0, 0, 0, 0, -0.0082, "etches all within reach"], "where_the_film_loses_almost_only_Si,_which_can't_last": "75 to 100 °C", "at_250_°C_where_the_cycles_give_no_growth": {"left_on_each_nm2": {"Cl*": 5.4}}}}, "one_simulated_cycle": {"about": "Only the largest amounts are given.", "doses": [{"dose": "MoOCl4", "gases_given_off_less_taken_up": {"MoOCl4(g)": -630, "MoOCl3(g)": 630, "Cl2(g)": 300, "MoCl4(g)": 7.0, "SiCl4(g)": 6.3, "MoO2Cl2(g)": 0.029, "Cl(g)": 0.0098}, "left_after_its_purge": {"O*": 14, "Cl*": 0.78, "MoCl3*": 0.42}, "change_in_solids": {"Mo(s)": 9.2, "Mo5Si3(s)": -1.9}}, {"dose": "SiHCl3", "gases_given_off_less_taken_up": {"SiHCl3(g)": -250, "SiCl2(g)": 150, "H2(g)": 120, "SiCl4(g)": 110, "HCl(g)": 7.6, "MoCl4(g)": 3.8}, "left_after_its_purge": {"O*": 6.6, "SiCl2*": 1.4, "SiCl3*": 0.095}, "change_in_solids": {"Mo(s)": -9.2}}, {"dose": "H2", "gases_given_off_less_taken_up": {"HCl(g)": 4.4, "H2(g)": -2.6, "SiHCl3(g)": 0.75, "SiCl2(g)": 0.052, "SiH2Cl2(g)": 0.035}, "left_after_its_purge": {"O*": 6.6, "Si*": 0.65, "Cl*": 0.25}, "change_in_solids": {}}]}, "simulated_window_up_to_400_°C": {"rev-vdW-DF2": "none", "r²SCAN+rVV10": "none", "optB88-vdW": "none", "RPBE": "none", "agreement": "No functional has one.", "rev-vdW-DF2, if every adsorbate crowds every other": "none", "rev-vdW-DF2, if a metal atom can join or leave the film with one halogen, as at a kink": "none"}}